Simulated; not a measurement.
{"formula": "Ba4Mn3ScO12", "space_group": "R-3m", "property": "relaxed structure and formation energy", "method": {"name": "r²SCAN", "program": "dft", "known_error": "On oxides and halides in our tests, it missed measured formation enthalpies by 0.07 eV per atom and volumes by 1% on average. Its competing phases and elements may have used any of our builds. Put on one zero, their energies agreed within 0.13 meV per atom in nine of ten, but about one magnetic run in fifty ended in another state."}, "notes": ["A learned potential took the relaxation's first steps, and DFT finished it. No distortion of lower symmetry was looked for, except any that an order of spins or orbitals brings, so the crystal may be unstable against one.", "The hull is built from a list of measured and predicted phases of these elements, in the same method. Most of those were relaxed by a learned potential and then loosely by DFT, which in a few left the potential's cell as it was.", "In our tests the cohesive energies of 22 transition metals missed by 0.4 eV per atom on average, and a compound carries its elements' errors in proportion.", "The states at the Fermi level are averaged over about 0.1 eV.", "A label such as Ba1 counts that element's sites, in the structure's order.", "Our list of phases has no other structure of this formula, so none was compared.", "Without a U, r²SCAN can turn an insulating oxide or halide with moments into a metal.", "r²SCAN can give a metal moments that are too large, or that the real one lacks, and can choose the wrong order."], "structure": {"cell": {"a": 5.725, "c": 27.858}, "sites": [["Ba", "6c", 0, 0, 0.2144], ["Ba", "6c", 0, 0, 0.3708], ["Mn", "3a", 0, 0, 0], ["Mn", "6c", 0, 0, 0.0905], ["Sc", "3b", 0, 0, 0.5], ["O", "18h", 0.1466, 0.8534, 0.9567], ["O", "18h", 0.1585, 0.8415, 0.1244]], "relaxed_in": "r²SCAN", "before_relaxation": {"source": "a guess, made by putting other elements into another crystal's structure, and relaxing or resizing it with learned potentials", "space_group": "R-3m", "cell": {"a": 5.718, "c": 28.032}, "sites": [["Ba", "6c", 0, 0, 0.2144], ["Ba", "6c", 0, 0, 0.3714], ["Mn", "3a", 0, 0, 0], ["Mn", "6c", 0, 0, 0.0909], ["Sc", "3b", 0, 0, 0.5], ["O", "18h", 0.146, 0.854, 0.9574], ["O", "18h", 0.1592, 0.8408, 0.124]]}}, "values": {"formation_energy_eV_per_atom": -2.772, "energy_above_hull_meV_per_atom": 6, "cohesive_energy_eV_per_atom": 5.57, "band_gap_eV": 0.0, "states_at_fermi_level_per_eV_per_atom": 0.21, "unenhanced_sommerfeld_coefficient_mJ_per_K2_per_mol_of_atoms": 0.5, "density_g_per_cm3": 5.99, "volume_Å3_per_atom": 13.18, "magnetic_order": "antiferromagnetic", "kind_of_order_is_decided_in_this_method": true, "net_moment_μB_per_formula_unit": 0.0, "dimensions_of_bonding": 3, "is_polar": false, "nearest_neighbours_Å": {"Mn–O": 1.83, "Sc–O": 2.1, "Ba–O": 2.81}, "neighbours": {"Ba1": "12 O (3 at 2.81, 6 at 2.87 and 3 at 2.96 Å) [BaO₁₂ cuboctahedron]", "Ba2": "12 O (6 at 2.87, 3 at 2.91 and 3 at 2.98 Å) [BaO₁₂ anticuboctahedron]", "Mn1 and Mn2": "6 O at 1.83 to 1.96 Å [MnO₆ octahedron, angles 80 to 96°]", "Sc": "6 O at 2.10 Å [ScO₆ octahedron]", "O1": "2 Mn at 1.89 and 1.96 Å (82° apart) and 4 Ba (1 at 2.81, 2 at 2.87 and 1 at 2.91 Å)", "O2": "1 Mn at 1.83 Å, 1 Sc at 2.10 Å (Mn–O–Sc 177°) and 4 Ba (2 at 2.87, 1 at 2.96 and 1 at 2.98 Å)"}, "shortest_distances_of_other_pairs_Å": {"Mn–Mn": 2.52, "Ba–Mn": 3.4, "Ba–Sc": 3.56, "Ba–Ba": 3.91, "Mn–Sc": 3.93}, "lowest_mixture_of_other_formulas": [{"formula": "Ba6Mn5O16", "space_group": "Cmce", "share_of_atoms": 0.338, "formation_energy_eV_per_atom": -2.654, "structure_is_from": "the Materials Project"}, {"formula": "Ba3Mn2O8", "space_group": "R-3m", "share_of_atoms": 0.325, "formation_energy_eV_per_atom": -2.561, "structure_is_from": "the Materials Project"}, {"formula": "Ba4Mn3O10", "space_group": "Cmce", "share_of_atoms": 0.212, "formation_energy_eV_per_atom": -2.669, "structure_is_from": "the Materials Project"}, {"formula": "Sc2O3", "space_group": "Ia-3", "share_of_atoms": 0.125, "formation_energy_eV_per_atom": -3.857, "structure_is_from": "the Materials Project"}], "energy_above_that_mixture_meV_per_atom": 6}, "notes_on_the_results": {"notes": ["Through its 12 O, Ba1 shares faces with 7 Ba, 4 Mn and 3 Sc, and corners with 9 Ba and 3 Mn. Through its 12 O, Ba2 shares faces with 7 Ba, 6 Mn and 1 Sc, and corners with 9 Ba and 3 Mn. Through its 6 O, Mn1 shares faces with 6 Ba and 2 Mn, and corners with 6 Ba. Through its 6 O, Mn2 shares faces with 7 Ba and 1 Mn, and corners with 3 Ba and 3 Sc. Through its 6 O, Sc shares faces with 8 Ba, and corners with 6 Mn.", "The formation energy is relative to bcc Ba, antiferromagnetic δ-Mn (lower in r²SCAN than its usual form), hcp Sc (ferromagnetic in r²SCAN, unlike the real metal; the moments lower that metal by about 40 meV per Sc atom) and O₂ molecules.", "The relaxed crystal is itself among the listed phases, one built by analogy with a form of Ba₄CeMn₃O₁₂.", "In its magnetic order, a distortion strains the crystal by up to 0.7% and shifts atoms by up to 0.02 Å, which is averaged out in the structure that is given. Before that averaging, Mn2 has 6 O at 1.82 to 1.97 Å.", "Any gap is under 0.05 eV. Its Fermi level lies about 0.1 eV below a gap of about 2.1 eV, with 2 holes between them for every 40 atoms. A functional without exact exchange, or a high symmetry, can spread out a carrier that the real crystal traps."]}, "run_times": {"relaxation_and_ground_state": ["The learned potential PET-OMat, first guess at the structure, which DFT may not use (20 atoms): 8 s on 4 vCPUs (Intel Xeon).", "r²SCAN single point, 5 runs (20 atoms): from 23 s (108 k-points, light settings) to 54 s (108 k-points, spin-polarised, light settings) on 4 vCPUs (Intel Xeon), summing to 2.9 min.", "r²SCAN single point, 25 runs (spin-polarised): from 12 s (20 atoms, 128 k-points, light settings) to 2.1 min (40 atoms, 196 k-points) on 16 vCPUs (Intel Xeon), summing to 15 min.", "r²SCAN relaxation, 5 runs (spin-polarised): from 32 s (20 atoms, 196 k-points, 5 steps) to 2.0 min (40 atoms, 80 k-points, 7 steps) on 16 vCPUs (Intel Xeon), summing to 6.5 min.", "r²SCAN single point with band energies (40 atoms, 196 k-points, bands at 138 k-points, spin-polarised): 2.3 min on 16 vCPUs (Intel Xeon).", "Together these used 6.6 vCPU-hours."]}}